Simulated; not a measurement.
{"pair": "Ba–Ba", "atomic_numbers": [56, 56], "series": ["Short-range repulsion between Ba and another atom", "Short-range repulsion between two atoms of one element"], "about": "The energy of two neutral atoms as they're pushed together, over that of the separate atoms in the same method. It sets how an ion scatters and slows in plasma etching, sputtering and implantation. Each value is that of the lowest electronic state found with the nuclei at rest. A real collision can be too fast to stay in that state, and can eject electrons, and in a solid the neighbours change the last few eV.", "method": "All-electron calculations in PySCF, spin-unrestricted, with scalar relativity (spin-free X2C), Gaussian nuclei, density fitting and no spin–orbit coupling. The basis is Dyall's uncontracted all-electron triple-zeta one, to which we added even-tempered diffuse functions, and d and f functions in its gaps. It has no counterpoise correction. Of the functionals, r²SCAN is the main one, and only ωB97M-V has a term for dispersion.", "search": "At each distance r²SCAN searched the spins and the numbers of filled σ, π, δ and φ orbitals, in the like double-zeta basis, with real orbitals and the symmetry C2v. It moved one electron at a time, tried the neighbouring distances' configurations and orbitals, and tried opposite spins on the two atoms. The other methods ranked up to twelve of its configurations within 2 eV of its lowest, in that basis. Its own lowest few and each of theirs were then run in the triple-zeta basis, where each method gives its lowest. They all start from r²SCAN's orbitals, so they can miss a state that it puts higher or lacks, as where Hartree–Fock would part the two spins further, or slide into another of the same symmetry. No solution's stability was tested, so one may be a saddle point, and too high. For each free atom, up to eight within 2 eV were run in every method. A d-block atom was also run from every high-spin filling of its s and d orbitals, and of their hybrids. Under about 100 eV, Hartree–Fock then made a like search of its own for the pair, and gives the lower of its two results. MP2 and CCSD(T) weren't run on that search's states.", "correlated_methods": "CCSD(T) is unrestricted MP2 in the triple-zeta basis, plus the difference between CCSD(T) and MP2 in the double-zeta one, without its highest empty orbitals. For the pair it's the lowest over the configurations that are lowest in r²SCAN, ωB97M-V or MP2. A run with an amplitude over 0.6 has broken down, and isn't counted, for the pair or for an atom. CCSD(T) also needs the same Hartree–Fock determinant in both bases. So under 100 eV it isn't given where a jump in the difference between their MP2 correlation energies suggests otherwise, as at about 0.2% of points. MP2 and CCSD(T) correlate the outer 20 of the 112 electrons, and are given only at distances where a gap still lies between those and the rest. In MP2 tests of four heavy pairs that freeze shallow shells, that raised the repulsion by up to 4% at 20 to 110 eV, and by up to 16% at a few eV.", "formulas": "ZBL, Kr–C and Molière aren't calculations of this pair. They're the general screened Coulomb formulas that simulators of sputtering and implantation use, with the last two on Firsov's screening length, as in SDTrimSP's manual (Mutzke et al., report IPP 2019-02).", "numerical_checks": "A sample of 89 pairs was searched again, about twice as widely. Atoms with open d shells are the hardest to search, and there is one such atom in 39 of those pairs, and two in 14. Of the sample's 1845 distances, the second search was over 0.05 eV lower at 5 (at worst by 0.08 eV, for Mg–La at 2.2 Å, or 4% of its energy of 2.11 eV), and the first at 4 (at worst by 0.12 eV, for Br–Zr at 2 Å, or 7.1% of its energy of -1.67 eV). At 24 test geometries of 12 pairs, a much finer grid, exact integrals on the same density, and dropping fewer nearly dependent functions each moved r²SCAN's repulsion by at most 0.004 eV, and at most 0.7%.", "lab_check": "This sort of pair hasn't been checked against measurements, which we have only for pairs of noble gases. Pairs of noble gases missed our check against 26 curves of 14 pairs, which were fitted to the scattering of fast beams between 1954 and 1974, and mostly come from one review (Leonas, Sov. Phys. Usp. 15, 266 (1973)). At the middles of those curves, from 0.4 to 78 eV, r²SCAN's closest approach is off by a mean 5.4% (the mark was 5%, the signed mean is +3.7% and the worst 13%), CCSD(T)'s by 5.4% and the ZBL formula's by 9.7%. In its changes between pairs, of a mean 0.61 Å, r²SCAN is off by 21% (the mark was a third), with the right sign in 219 of the 222 over 0.1 Å.", "doubts": ["Some of these results are doubtful; see the notes after them."], "free_atoms_in_r²SCAN": {"Ba": {"spin": 0, "highest_filled_level_eV": -3.21}}, "energies_eV": [{"distance_Å": 0.35, "r²SCAN": 10913.8, "LDA": 10883.9, "PBE0": 10910.3, "ωB97M-V": 10917.1, "Hartree–Fock": 10947.1, "ZBL": 11494.6, "Kr–C": 10386.7, "Molière": 11883.8}, {"distance_Å": 0.4, "r²SCAN": 7529.5, "LDA": 7503.9, "PBE0": 7526.5, "ωB97M-V": 7532.9, "Hartree–Fock": 7558.3, "ZBL": 7897.9, "Kr–C": 7070.9, "Molière": 8463.3}, {"distance_Å": 0.45, "r²SCAN": 5378.4, "LDA": 5357.8, "PBE0": 5377.4, "ωB97M-V": 5382.7, "Hartree–Fock": 5406.3, "ZBL": 5580.9, "Kr–C": 4944.7, "Molière": 6153.7}, {"distance_Å": 0.5, "r²SCAN": 3838.7, "LDA": 3820.6, "PBE0": 3838.7, "ωB97M-V": 3843.8, "Hartree–Fock": 3869.9, "ZBL": 4034.1, "Kr–C": 3535.7, "Molière": 4543.2}, {"distance_Å": 0.6, "r²SCAN": 2098.0, "LDA": 2083.9, "PBE0": 2099.9, "ωB97M-V": 2104.0, "Hartree–Fock": 2131.4, "ZBL": 2221.8, "Kr–C": 1905.7, "Molière": 2558.1}, {"distance_Å": 0.7, "r²SCAN": 1279.4, "LDA": 1267.4, "PBE0": 1281.7, "ωB97M-V": 1285.4, "Hartree–Fock": 1312.3, "ZBL": 1289.9, "Kr–C": 1083.2, "Molière": 1484.7}, {"distance_Å": 0.8, "r²SCAN": 808.6, "LDA": 799.3, "PBE0": 810.2, "ωB97M-V": 813.3, "Hartree–Fock": 833.4, "ZBL": 779.0, "Kr–C": 639.6, "Molière": 880.3}, {"distance_Å": 0.9, "r²SCAN": 522.9, "LDA": 515.4, "PBE0": 524.3, "ωB97M-V": 526.5, "Hartree–Fock": 544.1, "MP2": 535.6, "CCSD(T)": 537.2, "ZBL": 485.4, "Kr–C": 388.2, "Molière": 530.3}, {"distance_Å": 1.0, "r²SCAN": 350.4, "LDA": 344.5, "PBE0": 351.9, "ωB97M-V": 353.7, "Hartree–Fock": 368.8, "MP2": 361.0, "CCSD(T)": 362.5, "ZBL": 310.6, "Kr–C": 240.3, "Molière": 323.5}, {"distance_Å": 1.1, "r²SCAN": 244.4, "LDA": 239.7, "PBE0": 246.0, "ωB97M-V": 247.7, "Hartree–Fock": 260.7, "MP2": 254.1, "CCSD(T)": 255.3, "ZBL": 203.3, "Kr–C": 151.1, "Molière": 199.3}, {"distance_Å": 1.2, "r²SCAN": 175.1, "LDA": 171.1, "PBE0": 176.6, "ωB97M-V": 178.2, "Hartree–Fock": 189.0, "MP2": 183.1, "CCSD(T)": 183.9, "ZBL": 135.9, "Kr–C": 96.06, "Molière": 123.9}, {"distance_Å": 1.3, "r²SCAN": 127.2, "LDA": 124.0, "PBE0": 128.5, "ωB97M-V": 129.8, "Hartree–Fock": 138.9, "MP2": 134.0, "CCSD(T)": 134.8, "ZBL": 92.59, "Kr–C": 61.63, "Molière": 77.49}, {"distance_Å": 1.4, "r²SCAN": 92.75, "LDA": 90.43, "PBE0": 93.97, "ωB97M-V": 95.51, "Hartree–Fock": 102.1, "MP2": 98.57, "CCSD(T)": 99.26, "ZBL": 64.15, "Kr–C": 39.82, "Molière": 48.77}, {"distance_Å": 1.5, "r²SCAN": 67.24, "LDA": 65.16, "PBE0": 68.26, "ωB97M-V": 69.7, "Hartree–Fock": 75.05, "MP2": 71.59, "CCSD(T)": 72.22, "ZBL": 45.14, "Kr–C": 25.89, "Molière": 30.85}, {"distance_Å": 1.6, "r²SCAN": 48.23, "LDA": 46.31, "PBE0": 48.84, "ωB97M-V": 50.09, "Hartree–Fock": 55.26, "MP2": 51.52, "CCSD(T)": 52.05, "ZBL": 32.21, "Kr–C": 16.91, "Molière": 19.61}, {"distance_Å": 1.8, "r²SCAN": 24.87, "LDA": 23.69, "PBE0": 25.39, "ωB97M-V": 26.47, "Hartree–Fock": 30.21, "MP2": 27.35, "CCSD(T)": 27.8, "ZBL": 17.0, "Kr–C": 7.305, "Molière": 8.007}, {"distance_Å": 2.0, "r²SCAN": 12.62, "LDA": 11.77, "PBE0": 12.97, "ωB97M-V": 13.93, "Hartree–Fock": 16.77, "MP2": 14.43, "CCSD(T)": 14.81, "ZBL": 9.325, "Kr–C": 3.197, "Molière": 3.311}, {"distance_Å": 2.2, "r²SCAN": 6.079, "LDA": 5.604, "PBE0": 6.45, "ωB97M-V": 7.292, "Hartree–Fock": 9.423, "MP2": 7.654, "CCSD(T)": 7.892, "ZBL": 5.268, "Kr–C": 1.413, "Molière": 1.383}, {"distance_Å": 2.4, "r²SCAN": 2.7, "LDA": 2.501, "PBE0": 3.113, "ωB97M-V": 3.851, "Hartree–Fock": 5.44, "MP2": 4.185, "CCSD(T)": 4.286, "ZBL": 3.042, "Kr–C": 0.63, "Molière": 0.582}, {"distance_Å": 2.6, "r²SCAN": 1.02, "LDA": 1.018, "PBE0": 1.476, "ωB97M-V": 2.149, "Hartree–Fock": 3.277, "MP2": 2.488, "CCSD(T)": 2.475, "ZBL": 1.785, "Kr–C": 0.283, "Molière": 0.247}, {"distance_Å": 2.8, "r²SCAN": 0.208, "LDA": 0.347, "PBE0": 0.7, "ωB97M-V": 1.358, "Hartree–Fock": 2.032, "MP2": 1.69, "CCSD(T)": 1.59, "ZBL": 1.061, "Kr–C": 0.128, "Molière": 0.105}, {"distance_Å": 3.0, "r²SCAN": -0.205, "LDA": 0.034, "PBE0": 0.314, "ωB97M-V": 1.005, "Hartree–Fock": 1.306, "MP2": 1.515, "CCSD(T)": 1.182, "ZBL": 0.636, "Kr–C": 0.058, "Molière": 0.045}, {"distance_Å": 3.25, "r²SCAN": -0.458, "LDA": -0.136, "PBE0": 0.071, "ωB97M-V": 0.843, "Hartree–Fock": 0.792, "MP2": 1.257, "CCSD(T)": 0.919, "ZBL": 0.339, "Kr–C": 0.022, "Molière": 0.016}], "closest_approach": {"about": "The turning point of a head-on collision with that energy in the centre-of-mass frame, by interpolating each method's energies.", "values": [{"energy_eV": 1, "distance_Å": {"r²SCAN": 2.604, "LDA": 2.604, "PBE0": 2.705, "ωB97M-V": 3.005, "Hartree–Fock": 3.13, "CCSD(T)": 3.153, "ZBL": 2.823, "Kr–C": 2.285, "Molière": 2.275}, "formulas'_errors_in_%_of_r²SCAN's_distance": {"ZBL": 8.4, "Kr–C": -12.2, "Molière": -12.6}, "of_the_methods_but_Hartree–Fock": {"spread_in_%_of_r²SCAN's_distance": 21.1, "against_ZBL": "they disagree on the sign"}}, {"energy_eV": 3, "distance_Å": {"r²SCAN": 2.375, "LDA": 2.356, "PBE0": 2.41, "ωB97M-V": 2.482, "Hartree–Fock": 2.636, "MP2": 2.522, "CCSD(T)": 2.526, "ZBL": 2.405, "Kr–C": 2.015, "Molière": 2.022}, "formulas'_errors_in_%_of_r²SCAN's_distance": {"ZBL": 1.3, "Kr–C": -15.1, "Molière": -14.9}, "of_the_methods_but_Hartree–Fock": {"spread_in_%_of_r²SCAN's_distance": 7.1, "against_ZBL": "they disagree on the sign"}}, {"energy_eV": 10, "distance_Å": {"r²SCAN": 2.066, "LDA": 2.045, "PBE0": 2.075, "ωB97M-V": 2.102, "Hartree–Fock": 2.179, "MP2": 2.115, "CCSD(T)": 2.124, "ZBL": 1.976, "Kr–C": 1.725, "Molière": 1.75}, "formulas'_errors_in_%_of_r²SCAN's_distance": {"ZBL": -4.3, "Kr–C": -16.5, "Molière": -15.3}, "of_the_methods_but_Hartree–Fock": {"spread_in_%_of_r²SCAN's_distance": 3.8, "against_ZBL": "all stop the atoms farther apart"}}, {"energy_eV": 30, "distance_Å": {"r²SCAN": 1.743, "LDA": 1.73, "PBE0": 1.749, "ωB97M-V": 1.761, "Hartree–Fock": 1.802, "MP2": 1.771, "CCSD(T)": 1.776, "ZBL": 1.622, "Kr–C": 1.466, "Molière": 1.506}, "formulas'_errors_in_%_of_r²SCAN's_distance": {"ZBL": -7.0, "Kr–C": -15.9, "Molière": -13.6}, "of_the_methods_but_Hartree–Fock": {"spread_in_%_of_r²SCAN's_distance": 2.6, "against_ZBL": "all stop the atoms farther apart"}}, {"energy_eV": 100, "distance_Å": {"r²SCAN": 1.376, "LDA": 1.368, "PBE0": 1.38, "ωB97M-V": 1.385, "Hartree–Fock": 1.407, "MP2": 1.395, "CCSD(T)": 1.398, "ZBL": 1.28, "Kr–C": 1.191, "Molière": 1.245}, "formulas'_errors_in_%_of_r²SCAN's_distance": {"ZBL": -7.0, "Kr–C": -13.5, "Molière": -9.5}, "of_the_methods_but_Hartree–Fock": {"spread_in_%_of_r²SCAN's_distance": 2.1, "against_ZBL": "all stop the atoms farther apart"}}, {"energy_eV": 300, "distance_Å": {"r²SCAN": 1.042, "LDA": 1.037, "PBE0": 1.043, "ωB97M-V": 1.045, "Hartree–Fock": 1.058, "MP2": 1.052, "CCSD(T)": 1.053, "ZBL": 1.008, "Kr–C": 0.953, "Molière": 1.015}, "formulas'_errors_in_%_of_r²SCAN's_distance": {"ZBL": -3.3, "Kr–C": -8.5, "Molière": -2.5}, "of_the_methods_but_Hartree–Fock": {"spread_in_%_of_r²SCAN's_distance": 1.5, "against_ZBL": "all stop the atoms farther apart"}}, {"energy_eV": 1000, "distance_Å": {"r²SCAN": 0.753, "LDA": 0.751, "PBE0": 0.753, "ωB97M-V": 0.754, "Hartree–Fock": 0.759, "ZBL": 0.75, "Kr–C": 0.715, "Molière": 0.775}, "formulas'_errors_in_%_of_r²SCAN's_distance": {"ZBL": -0.4, "Kr–C": -5.1, "Molière": 3.0}, "of_the_methods_but_Hartree–Fock": {"spread_in_%_of_r²SCAN's_distance": 0.5, "against_ZBL": "all stop the atoms farther apart"}}, {"energy_eV": 3000, "distance_Å": {"r²SCAN": 0.539, "LDA": 0.538, "PBE0": 0.539, "ωB97M-V": 0.539, "Hartree–Fock": 0.54, "ZBL": 0.548, "Kr–C": 0.526, "Molière": 0.572}, "formulas'_errors_in_%_of_r²SCAN's_distance": {"ZBL": 1.8, "Kr–C": -2.4, "Molière": 6.1}, "of_the_methods_but_Hartree–Fock": {"spread_in_%_of_r²SCAN's_distance": 0.2, "against_ZBL": "all stop the atoms closer together"}}]}, "momentum_transfer_cross_section": {"about": "The classical scattering integral of 1 − cos θ over the impact area, at that energy in the centre-of-mass frame, by our own quadrature. A calculated curve counts only where it's positive, so the pair's attraction is left out. The nuclear stopping is the energy that the moving atom loses to one at rest, integrated over the impact area, and so is that area times half its loss in a head-on collision. It's for the elements' mean masses, and leaves out electronic stopping.", "values": [{"energy_eV": 100, "area_Å²": {"r²SCAN": 6.96, "LDA": 6.87, "PBE0": 6.99, "ZBL": 5.91, "Kr–C": 5.05, "Molière": 5.45}, "formulas'_errors_in_%_of_r²SCAN's_area": {"ZBL": -15.0, "Kr–C": -27.5, "Molière": -21.7}, "nuclear_stopping": {"Ba on Ba": {"energy_in_the_laboratory_eV": 200, "eV_Å²": {"r²SCAN": 696.0, "ZBL": 591.0}}}}, {"energy_eV": 300, "area_Å²": {"r²SCAN": 4.17, "LDA": 4.12, "PBE0": 4.18, "ZBL": 3.74, "Kr–C": 3.32, "Molière": 3.71}, "formulas'_errors_in_%_of_r²SCAN's_area": {"ZBL": -10.4, "Kr–C": -20.4, "Molière": -11.0}, "nuclear_stopping": {"Ba on Ba": {"energy_in_the_laboratory_eV": 600, "eV_Å²": {"r²SCAN": 1250.0, "ZBL": 1120.0}}}}, {"energy_eV": 1000, "area_Å²": {"r²SCAN": 2.2, "LDA": 2.18, "PBE0": 2.2, "ZBL": 2.13, "Kr–C": 1.93, "Molière": 2.25}, "formulas'_errors_in_%_of_r²SCAN's_area": {"ZBL": -3.1, "Kr–C": -12.1, "Molière": 2.3}, "nuclear_stopping": {"Ba on Ba": {"energy_in_the_laboratory_eV": 2000, "eV_Å²": {"r²SCAN": 2200.0, "ZBL": 2130.0}}}}, {"energy_eV": 3000, "area_Å²": {"r²SCAN": 1.15, "LDA": 1.15, "PBE0": 1.15, "ZBL": 1.18, "Kr–C": 1.08, "Molière": 1.28}, "formulas'_errors_in_%_of_r²SCAN's_area": {"ZBL": 2.4, "Kr–C": -6.2, "Molière": 11.4}, "nuclear_stopping": {"Ba on Ba": {"energy_in_the_laboratory_eV": 6000, "eV_Å²": {"r²SCAN": 3460.0, "ZBL": 3540.0}}}}]}, "electronic_states": {"about": "In r²SCAN. The screening is the energy as a share of the bare nuclei's repulsion. The spin is the excess of electrons with one spin over those with the other, or 2S. Where S² is well over S(S + 1), the determinant mixes several spin states, and its spin needn't be the true ground state's. Other methods' spins are given where their lowest configuration's differs. A dipole is positive if the second atom's end is. The next configuration's energy is over the lowest's, and is given only where one that was run lies within 1 eV. It has to differ in its numbers of σ, π, δ or φ electrons, or of doubly filled orbitals.", "values": [{"distance_Å": 0.35, "screening": 0.0846, "electrons": "38 σ, 48 π, 22 δ, 4 φ", "spin": 0, "S²": 1.01, "highest_filled_level_eV": -2.81, "spin_in_other_methods": {"LDA": 2, "PBE0": 2, "ωB97M-V": 2, "Hartree–Fock": 2}, "next_configuration_eV": 0.03, "starts_tried": 17}, {"distance_Å": 0.4, "screening": 0.0667, "electrons": "40 σ, 48 π, 20 δ, 4 φ", "spin": 2, "S²": 2.0, "highest_filled_level_eV": -2.5, "spin_in_other_methods": {"LDA": 0, "ωB97M-V": 0}, "next_configuration_eV": 0.15, "starts_tried": 14}, {"distance_Å": 0.45, "screening": 0.0536, "electrons": "40 σ, 48 π, 20 δ, 4 φ", "spin": 2, "S²": 2.0, "highest_filled_level_eV": -2.43, "spin_in_other_methods": {"LDA": 0, "ωB97M-V": 0}, "next_configuration_eV": 0.18, "starts_tried": 14}, {"distance_Å": 0.5, "screening": 0.0425, "electrons": "40 σ, 48 π, 20 δ, 4 φ", "spin": 0, "S²": 0.0, "highest_filled_level_eV": -8.99, "starts_tried": 8}, {"distance_Å": 0.6, "screening": 0.0279, "electrons": "40 σ, 48 π, 20 δ, 4 φ", "spin": 0, "S²": 0.0, "highest_filled_level_eV": -6.62, "starts_tried": 10}, {"distance_Å": 0.7, "screening": 0.0198, "electrons": "42 σ, 48 π, 20 δ, 2 φ", "spin": 0, "S²": 1.0, "highest_filled_level_eV": -4.5, "spin_in_other_methods": {"LDA": 2, "PBE0": 2, "ωB97M-V": 2, "Hartree–Fock": 2}, "next_configuration_eV": 0.61, "starts_tried": 23}, {"distance_Å": 0.8, "screening": 0.0143, "electrons": "43 σ, 49 π, 20 δ", "spin": 4, "S²": 6.04, "highest_filled_level_eV": -4.13, "spin_in_other_methods": {"LDA": 2, "Hartree–Fock": 6}, "next_configuration_eV": 0.36, "starts_tried": 23}, {"distance_Å": 0.9, "screening": 0.0104, "electrons": "43 σ, 49 π, 20 δ", "spin": 2, "S²": 2.01, "highest_filled_level_eV": -3.38, "spin_in_other_methods": {"ωB97M-V": 0, "Hartree–Fock": 0, "MP2": 0, "CCSD(T)": 0}, "next_configuration_eV": 0.44, "starts_tried": 26}, {"distance_Å": 1.0, "screening": 0.00776, "electrons": "43 σ, 49 π, 20 δ", "spin": 2, "S²": 2.01, "highest_filled_level_eV": -2.62, "spin_in_other_methods": {"ωB97M-V": 0, "Hartree–Fock": 0, "MP2": 0, "CCSD(T)": 0}, "next_configuration_eV": 0.3, "starts_tried": 17}, {"distance_Å": 1.1, "screening": 0.00595, "electrons": "43 σ, 49 π, 20 δ", "spin": 2, "S²": 2.01, "highest_filled_level_eV": -2.48, "next_configuration_eV": 0.24, "starts_tried": 20}, {"distance_Å": 1.2, "screening": 0.00465, "electrons": "42 σ, 50 π, 20 δ", "spin": 2, "S²": 2.0, "highest_filled_level_eV": -1.84, "next_configuration_eV": 0.1, "starts_tried": 16}, {"distance_Å": 1.3, "screening": 0.00366, "electrons": "43 σ, 50 π, 19 δ", "spin": 4, "S²": 6.01, "highest_filled_level_eV": -3.12, "spin_in_other_methods": {"LDA": 2, "PBE0": 2, "ωB97M-V": 2, "MP2": 2, "CCSD(T)": 2}, "next_configuration_eV": 0.12, "starts_tried": 26}, {"distance_Å": 1.4, "screening": 0.00288, "electrons": "44 σ, 50 π, 18 δ", "spin": 6, "S²": 12.01, "highest_filled_level_eV": -3.3, "spin_in_other_methods": {"LDA": 4, "ωB97M-V": 4}, "next_configuration_eV": 0.11, "starts_tried": 24}, {"distance_Å": 1.5, "screening": 0.00223, "electrons": "44 σ, 50 π, 18 δ", "spin": 6, "S²": 12.01, "highest_filled_level_eV": -3.32, "spin_in_other_methods": {"LDA": 2, "ωB97M-V": 2, "MP2": 2, "CCSD(T)": 2}, "next_configuration_eV": 0.4, "starts_tried": 24}, {"distance_Å": 1.6, "screening": 0.00171, "electrons": "46 σ, 48 π, 18 δ", "spin": 0, "S²": 1.0, "highest_filled_level_eV": -3.3, "spin_in_other_methods": {"LDA": 2, "PBE0": 2, "ωB97M-V": 2, "Hartree–Fock": 4, "MP2": 2, "CCSD(T)": 2}, "next_configuration_eV": 0.2, "starts_tried": 22}, {"distance_Å": 1.8, "screening": 0.000991, "electrons": "46 σ, 49 π, 17 δ", "spin": 2, "S²": 2.31, "highest_filled_level_eV": -2.68, "next_configuration_eV": 0.33, "starts_tried": 19}, {"distance_Å": 2.0, "screening": 0.000559, "electrons": "46 σ, 50 π, 16 δ", "spin": 2, "S²": 2.01, "highest_filled_level_eV": -2.66, "next_configuration_eV": 0.16, "starts_tried": 21}, {"distance_Å": 2.2, "screening": 0.000296, "electrons": "46 σ, 50 π, 16 δ", "spin": 2, "S²": 2.01, "highest_filled_level_eV": -2.61, "next_configuration_eV": 0.46, "starts_tried": 17}, {"distance_Å": 2.4, "screening": 0.000143, "electrons": "46 σ, 50 π, 16 δ", "spin": 2, "S²": 2.02, "highest_filled_level_eV": -2.62, "next_configuration_eV": 0.42, "starts_tried": 21}, {"distance_Å": 2.6, "screening": 5.87e-05, "electrons": "46 σ, 50 π, 16 δ", "spin": 2, "S²": 2.04, "highest_filled_level_eV": -2.55, "next_configuration_eV": 0.44, "starts_tried": 16}, {"distance_Å": 2.8, "screening": 1.29e-05, "electrons": "46 σ, 50 π, 16 δ", "spin": 2, "S²": 2.07, "highest_filled_level_eV": -2.55, "next_configuration_eV": 0.32, "starts_tried": 20}, {"distance_Å": 3.0, "screening": -1.36e-05, "electrons": "46 σ, 50 π, 16 δ", "spin": 2, "S²": 2.23, "highest_filled_level_eV": -2.59, "next_configuration_eV": 0.27, "starts_tried": 20}, {"distance_Å": 3.25, "screening": -3.3e-05, "electrons": "46 σ, 50 π, 16 δ", "spin": 2, "S²": 2.35, "highest_filled_level_eV": -2.58, "next_configuration_eV": 0.22, "starts_tried": 20}]}, "convergence_with_the_basis": [{"distance_Å": 0.5, "r²SCAN_eV": {"double_zeta": 3904.3, "triple_zeta": 3838.7, "quadruple_zeta": 3795.6}, "triple_over_quadruple_in_%": 1.1}, {"distance_Å": 1.1, "r²SCAN_eV": {"double_zeta": 254.8, "triple_zeta": 244.4, "quadruple_zeta": 241.6}, "triple_over_quadruple_in_%": 1.2}, {"distance_Å": 1.8, "r²SCAN_eV": {"double_zeta": 25.64, "triple_zeta": 24.87, "quadruple_zeta": 24.56}, "triple_over_quadruple_in_%": 1.2}, {"distance_Å": 2.4, "r²SCAN_eV": {"double_zeta": 3.138, "triple_zeta": 2.7, "quadruple_zeta": 2.634}, "triple_over_quadruple_in_%": 2.5}], "against_VASP": {"about": "How close VASP's PAW files can come. These are other runs than those above: r²SCAN without spin and with Fermi smearing of 0.3 eV, for the pair and its atoms, so that both codes treat spin and occupations alike. The values are free energies. VASP had its PBE-made files, a cubic box of 11 Å and the stated cutoff. Its error is against PySCF with all electrons, and includes those of its frozen cores, its overlapping spheres, its cutoff and its box, and that of PySCF's basis. The box's reached 3.5% in tests with Cs, at 3 eV. VASP's error is given as a percentage only where the all-electron repulsion is over 3 eV. A null is a run that didn't converge or finish, as VASP's may not where its spheres overlap far.", "values": [{"distance_Å": 1.1, "all_electrons_eV": 244.5, "VASP_eV": {"Ba_sv at 400 eV": 188.1, "Ba_sv_GW at 900 eV": 249.3}, "error_in_%": {"Ba_sv at 400 eV": -23.1, "Ba_sv_GW at 900 eV": 2.0}}, {"distance_Å": 1.2, "all_electrons_eV": 175.1, "VASP_eV": {"Ba_sv at 400 eV": 158.6, "Ba_sv_GW at 900 eV": 182.4}, "error_in_%": {"Ba_sv at 400 eV": -9.4, "Ba_sv_GW at 900 eV": 4.2}}, {"distance_Å": 1.3, "all_electrons_eV": 127.2, "VASP_eV": {"Ba_sv at 400 eV": 132.6, "Ba_sv_GW at 900 eV": 132.3}, "error_in_%": {"Ba_sv at 400 eV": 4.3, "Ba_sv_GW at 900 eV": 4.0}}, {"distance_Å": 1.4, "all_electrons_eV": 93.02, "VASP_eV": {"Ba_sv at 400 eV": 104.5, "Ba_sv_GW at 900 eV": 95.89}, "error_in_%": {"Ba_sv at 400 eV": 12.3, "Ba_sv_GW at 900 eV": 3.1}}, {"distance_Å": 1.5, "all_electrons_eV": 67.64, "VASP_eV": {"Ba_sv at 400 eV": 78.25, "Ba_sv_GW at 900 eV": 69.39}, "error_in_%": {"Ba_sv at 400 eV": 15.7, "Ba_sv_GW at 900 eV": 2.6}}, {"distance_Å": 1.6, "all_electrons_eV": 48.44, "VASP_eV": {"Ba_sv at 400 eV": 57.55, "Ba_sv_GW at 900 eV": 49.38}, "error_in_%": {"Ba_sv at 400 eV": 18.8, "Ba_sv_GW at 900 eV": 1.9}}, {"distance_Å": 1.8, "all_electrons_eV": 24.78, "VASP_eV": {"Ba_sv at 400 eV": 30.35, "Ba_sv_GW at 900 eV": 24.96}, "error_in_%": {"Ba_sv at 400 eV": 22.5, "Ba_sv_GW at 900 eV": 0.7}}, {"distance_Å": 2.0, "all_electrons_eV": 12.64, "VASP_eV": {"Ba_sv at 400 eV": 15.59, "Ba_sv_GW at 900 eV": 12.67}, "error_in_%": {"Ba_sv at 400 eV": 23.4, "Ba_sv_GW at 900 eV": 0.3}}, {"distance_Å": 2.2, "all_electrons_eV": 6.292, "VASP_eV": {"Ba_sv at 400 eV": 7.753, "Ba_sv_GW at 900 eV": 6.294}, "error_in_%": {"Ba_sv at 400 eV": 23.2, "Ba_sv_GW at 900 eV": 0.0}}, {"distance_Å": 2.4, "all_electrons_eV": 2.979, "VASP_eV": {"Ba_sv at 400 eV": 3.693, "Ba_sv_GW at 900 eV": 2.965}}]}, "notes_on_the_results": {"doubts": ["At 1.2, 3, 3.25 Å a coupled-cluster amplitude is over 0.25, so one determinant describes the pair poorly, and MP2 and CCSD(T) are less sure there."]}, "run_times": ["a free atom's levels in PySCF, in r²SCAN and then Hartree–Fock, to choose its frozen core (1 atoms): 6 s on 16 vCPUs (AMD EPYC).", "all-electron runs of a free atom in PySCF: a search of its configurations in r²SCAN, and then LDA, PBE0, ωB97M-V, Hartree–Fock, MP2 and CCSD(T) (1 atoms): 113 s on 16 vCPUs (AMD EPYC).", "all-electron runs of the pair at each distance in PySCF: a search of its configurations in r²SCAN, and then LDA, PBE0, ωB97M-V, Hartree–Fock, MP2 and CCSD(T) (2 atoms): 9,171 s on 32 vCPUs (Intel Xeon).", "a search of the pair's configurations, in all-electron Hartree–Fock in PySCF (2 atoms): 4,534 s on 32 vCPUs (Intel Xeon).", "all-electron r²SCAN single points without spin in PySCF, of the pair and its atoms (2 atoms): 278 s on 16 vCPUs (AMD EPYC)."]}